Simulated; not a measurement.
{"formula": "La6BiSb2As3", "space_group": "C2/m", "property": "plasma frequency and Fermi velocity", "method": {"name": "r²SCAN+rVV10", "program": "The DFT code and BoltzTraP2 26.3.1", "known_error": "In our tests on 28 metals, its plasma frequencies missed the measured ones by 13% in the median and were mostly too high, most of all in the magnets Fe and FeSn, at 1.7 and 2.6 times the measured."}, "notes": ["BoltzTraP2 interpolated the bands from 1171 irreducible k-points. The sums over the Fermi surface are at 300 K, without spin–orbit coupling. The plasma frequency is Drude's, unscreened. All electrons are taken to have one mean free path λ, which isn't calculated. Correlations that make electrons heavier are left out."], "caution": "Some of these results are doubtful; see the notes after them.", "values": {"plasma_frequency_eV": 0.97, "rms_fermi_velocity_1e5_m_per_s": 4.04, "resistivity_times_mean_free_path_1e-16_ohm_m2": 220, "lowest_plasma_frequency_eV": 0.92, "highest_plasma_frequency_eV": 1.01, "resistivity_times_mean_free_path_along_best_axis_1e-16_ohm_m2": 208, "resistivity_times_mean_free_path_along_worst_axis_1e-16_ohm_m2": 241}, "structure": {"cell": {"a": 19.654, "b": 4.49, "c": 9.029, "beta": 103.65}, "sites": [["La", "4i", 0.1638, 0, 0.5913], ["La", "4i", 0.1711, 0, 0.076], ["La", "4i", 0.4967, 0, 0.2613], ["Bi", "2a", 0, 0, 0], ["Sb", "4i", 0.3334, 0, 0.6666], ["As", "2c", 0, 0, 0.5], ["As", "4i", 0.3334, 0, 0.1669]], "relaxed_in": "r²SCAN+rVV10", "starting_structure": "a calculated one from the Alexandria database"}, "ground_state": {"method": "r²SCAN+rVV10", "program": "dft", "energy_above_hull_meV_per_atom": 19, "magnetic_order": "none"}, "notes_on_the_results": {"notes": ["The plasma frequency is 1.01 eV at 17° from [101], 0.99 along b and 0.92 at 24° from [10−1], with a root mean square of 0.97. On their own k-mesh, these sums have 0.072 states per eV and atom at the Fermi level.", "The resistivity times λ is 208 × 10⁻¹⁶ Ω m² at 13° from [101], 214 along b and 241 at 26° from c, with a harmonic mean of 220.", "In this method it has few carriers, whose number rests on a slight overlap of the bands, so these figures are only rough.", "The remaining notes are on the crystal's structure and ground state.", "Spin–orbit coupling takes the ground state's density of states at the Fermi level from 0.07 to 0.10 per eV per atom."]}, "run_times": {"this_property": ["r²SCAN+rVV10 single point with band energies, 7 runs (12 atoms, 135 k-points): from 16 s (bands at 60 k-points) to 88 s (bands at 1,171 k-points) on 16 vCPUs (AMD EPYC), summing to 4.6 min.", "BoltzTraP2, band interpolation and Boltzmann transport, 4 runs (12 atoms, 7 bands): from 2 s (60 irreducible k-points) to 8 s (1,171 irreducible k-points) on 4 vCPUs (AMD EPYC), summing to 16 s.", "Together these used 74 vCPU-minutes."]}}